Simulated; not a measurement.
{"formula": "ScHf3V8", "space_group": "Cm", "property": "magnetic ground state among collinear orders", "method": {"name": "r²SCAN", "program": "dft", "known_error": "On metals of V to Ni other than oxides and halides in our tests, it told rightly whether a magnet has a net moment or is an antiferromagnet in 82 of 96, made strong magnets' net moments 14% too large on average, and gave moments to 13 of 22 that have no magnetic order. Its competing phases and elements may have used any of our builds. Put on one zero, their energies agreed within 0.13 meV per atom in nine of ten, but about one magnetic run in fifty ended in another state."}, "notes": ["The moments are spins alone, and a site's is that within a sphere whose radius is about 0.4 of its atom's shortest bond.", "A label such as Hf1 counts that element's sites, in the structure's order.", "The values with spin–orbit coupling rest on a further run, with no atom moved and the spins started along c. All the others leave it out.", "Plain r²SCAN's moments in the antiferromagnetic metals that we tested were about right where the measured ones are large, but 1 to 2 μB too high where those are about 2 μB or less. Plain r²SCAN also gives moments, small or large, to many metals that have no magnetic order.", "r²SCAN's large moments on V made several metals' volumes over 5% too large in our tests."], "caution": "Some of these results are doubtful; see the notes after them.", "structure": {"cell": {"a": 9.26, "b": 5.246, "c": 8.419, "beta": 91.91}, "sites": [["Sc", "2a", 0, 0, 0], ["Hf", "2a", 0.0014, 0, 0.3788], ["Hf", "2a", 0.6568, 0, 0.8725], ["Hf", "2a", 0.6598, 0, 0.4988], ["V", "2a", 0.1632, 0, 0.6868], ["V", "2a", 0.3255, 0, 0.9385], ["V", "2a", 0.3264, 0, 0.4338], ["V", "2a", 0.5024, 0, 0.1908], ["V", "4b", 0.2546, 0.2713, 0.1919], ["V", "4b", 0.4156, 0.2531, 0.6839]], "relaxed_in": "r²SCAN", "starting_structure": "a calculated one from the Alexandria database"}, "values": {"magnetic_order": "antiferromagnetic", "kind_of_order_is_decided_in_this_method": true, "net_moment_μB_per_formula_unit": 0.0, "site_moments_μB": {"Hf1": [0.12, -0.12], "Hf3": [0.04, -0.04], "Hf2": [0.03, -0.03], "V3": [1.65, -1.65], "V2": [1.87, -1.87], "V5": [0.54, -0.54], "V4": [1.64, -1.64], "V6": [1.21, -1.21], "V1": [1.01, -1.01]}, "with_spin_orbit": {"sizes_of_spin_moments_μB": {"V": {"from": 0.54, "to": 1.87}}}, "without_it_on_the_same_k_points": {"sizes_of_spin_moments_μB": {"V": {"from": 0.54, "to": 1.87}}}, "list_of_orders": [{"order": "the ground state's order (spins opposed in 2/3 of the V–V pairs at 2.55 Å, all at 2.58 Å, 5/6 at 2.62 Å, all at 2.64 Å, all at 2.66 Å and none at 2.68 Å)", "energy_meV_per_magnetic_atom": -25}, {"order": "spins opposed in none of the V–V pairs at 2.55 Å, none at 2.58 Å, half at 2.62 Å, all at 2.64 Å, none at 2.66 Å and none at 2.68 Å (0.7 to 1.7 μB on V)", "energy_meV_per_magnetic_atom": -13.4}, {"order": "spins opposed in none of the V–V pairs at 2.55 Å, all at 2.58 Å, half at 2.62 Å, all at 2.64 Å, all at 2.66 Å and none at 2.68 Å", "energy_meV_per_magnetic_atom": -11.3}, {"order": "parallel spins (0.7 to 1.2 μB on V)", "energy_meV_per_magnetic_atom": 0}]}, "ground_state": {"method": "r²SCAN", "program": "dft", "energy_above_hull_meV_per_atom": 66}, "notes_on_the_results": {"notes": ["By their coarse meshes of k-points, the list's energies can be several meV off.", "The crystal's relaxation began in space group P3m1 with 12 atoms in the primitive cell, and didn't keep that symmetry.", "Spins are parallel out to 2.40 Å, and opposed in all of the V3–V5 pairs at 2.55 Å and in all of the V1–V2 pairs at 2.56 Å.", "This is the lowest state found from 61 collinear starts. The list's distances and energies, per V, are from rougher runs with fewer k-points, on one structure close to the final one. With the two compared states relaxed and with the full k-points, this state lies 15.8 meV per V below the state that parallel spins led to. Some spins of a parallel start turned over by themselves, so there is no relaxed parallel state to compare with. The list leaves out further states, from +0.7 up."]}}